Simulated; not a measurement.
{"formula": "BN", "space_group": "P6_3/mmc", "property": "dielectric response", "method": {"name": "r²SCAN perturbation theory for the field, and r²SCAN+rVV10 finite displacements for the vibrations, at 0 K", "program": "dft", "known_error": "In our tests against measurements, in r²SCAN, electronic permittivities of main-group and closed-shell compounds were typically 4% too high (65 crystals)."}, "notes": ["The indices and the reflectance, at normal incidence, hold well below the gap and above the vibrations, and the polarisability is by Clausius and Mossotti's relation. A single permittivity is a mean over directions, and the single index and the reflectance follow from the mean electronic permittivity. The principal indices are listed lowest first, and the birefringence is their spread.", "Tensors have x along a and y in the plane of a and b, and a Born tensor is that of the atom at its site's listed position, with a row for each direction of the field.", "The listed frequencies are harmonic, at Γ and transverse, with each degenerate set given once, and a negative one is imaginary. Stability away from Γ wasn't calculated.", "The remaining notes are on the crystal's structure and ground state.", "The gap in r²SCAN+rVV10 is typically 20 to 30% too narrow, by our tests."], "values": {"static_permittivity": null, "electronic_permittivity": 3.64, "ionic_permittivity": null, "refractive_index": 1.91, "principal_refractive_indices": [1.529, 2.073, 2.073], "birefringence": 0.544, "reflectance_below_the_gap": 0.098, "electronic_polarisability_Å3_per_formula_unit": 2.12, "static_permittivity_tensor": null, "electronic_permittivity_tensor": [[4.3, 0, 0], [0, 4.3, 0], [0, 0, 2.34]], "born_charges_e": [{"site": "B", "mean": 2.02, "tensor": [[2.72, 0, 0], [0, 2.72, 0], [0, 0, 0.63]]}, {"site": "N", "mean": -2.02, "tensor": [[-2.72, 0, 0], [0, -2.72, 0], [0, 0, -0.63]]}], "infrared_active_frequencies_cm-1": [781, 1373], "permittivity_that_each_adds": null, "other_optical_frequencies_cm-1": [-48, 118, 822, 1372], "highest_polar_longitudinal_frequency_cm-1": 1618}, "measured": ["Measured: electronic permittivity 2.86 (hexagonal (hBN), along c, optical measurements).", "Measured: electronic permittivity 4.95 (hexagonal, along a).", "Measured: electronic permittivity 4.95 (hexagonal, in the basal plane).", "Measured: highest zone-centre phonon 1367 cm⁻¹ (hexagonal, AA' stacking, infrared spectroscopy).", "Measured: highest zone-centre phonon 1366 cm⁻¹ (hexagonal, AA' stacking, Raman spectroscopy).", "Measured: refractive index 1.952 (3-coordinated, at 589 nm, mean over crystal directions).", "Measured: size of the birefringence 0.9 (hexagonal layered (hBN), single crystal, at 250 nm, optically negative, imaging spectroscopic ellipsometry).", "Measured on BN (zincblende, F-43m): zone-centre LO phonon 161.7 meV.", "Measured on BN (zincblende, F-43m): zone-centre LO phonon 162 meV (approximate value, Raman spectroscopy)."], "structure": {"cell": {"a": 2.499, "c": 7.005}, "sites": [["B", "2c", "1/3", "2/3", 0.25], ["N", "2b", 0, 0, 0.25]], "relaxed_in": "r²SCAN+rVV10", "starting_structure": "a calculated one from the Materials Project"}, "ground_state": {"method": "r²SCAN+rVV10", "program": "dft", "energy_above_hull_meV_per_atom": 14, "magnetic_order": "none"}, "notes_on_the_results": {"notes": ["The static permittivity is too unsure to count as a result. A vibration at Γ is imaginary, at 48i cm⁻¹, so in r²SCAN+rVV10 the crystal would distort, unless zero-point motion or heat holds it. The ions' response holds only at a minimum. Moving the atoms along the vibration at 48i cm⁻¹ would lower the space group to Cmcm, or further, depending on how its components are combined. As calculated, the static permittivity would be 5.96 in the plane of a and b and 2.61 along c, with a mean of 4.84.", "The lowest optical vibration's kinetic energy is 57% N and 43% B, and the highest one's 56% B and 44% N.", "The structure's symmetry forbids piezoelectricity.", "The remaining notes are on the crystal's structure and ground state.", "The crystal lies 14 meV per atom above another structure of this formula, a measured one (COD 9008997) in space group P6_3/mmc too but with its atoms arranged differently."]}, "run_times": {"this_property": ["r²SCAN+rVV10 finite-difference Γ-point phonons with their ground state (4 atoms, 324 k-points): 18 s on 4 vCPUs (AMD EPYC).", "r²SCAN DFPT permittivity and Born charges with their ground state (4 atoms, 324 k-points, 400-point k-mesh for the field's response in a reduced basis): 9 s on 4 vCPUs (AMD EPYC).", "Together these used 1.8 vCPU-minutes."]}}